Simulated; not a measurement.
{"formula": "TiVSi", "space_group": "Pnma", "property": "plasma frequency and Fermi velocity", "method": {"name": "r²SCAN", "program": "The DFT code and BoltzTraP2 26.3.1", "known_error": "In our tests on 28 metals, its plasma frequencies missed the measured ones by 13% in the median and were mostly too high, most of all in the magnets Fe and FeSn, at 1.7 and 2.6 times the measured."}, "notes": ["BoltzTraP2 interpolated the bands from 212 irreducible k-points. The sums over the Fermi surface are at 300 K, without spin–orbit coupling. The plasma frequency is Drude's, unscreened. All electrons are taken to have one mean free path λ, which isn't calculated. Correlations that make electrons heavier are left out."], "structure": {"cell": {"a": 6.576, "b": 3.304, "c": 7.903}, "sites": [["Ti", "4c", 0.0521, 0.25, 0.167], ["V", "4c", 0.1242, 0.25, 0.5624], ["Si", "4c", 0.2484, 0.25, 0.8616]], "relaxed_in": "r²SCAN", "starting_structure": "a calculated one from the Open Quantum Materials Database"}, "values": {"plasma_frequency_eV": 3.35, "rms_fermi_velocity_1e5_m_per_s": 3.18, "resistivity_times_mean_free_path_1e-16_ohm_m2": 14.8, "lowest_plasma_frequency_eV": 2.6, "highest_plasma_frequency_eV": 4.15, "resistivity_times_mean_free_path_along_best_axis_1e-16_ohm_m2": 9.62, "resistivity_times_mean_free_path_along_worst_axis_1e-16_ohm_m2": 24.5}, "ground_state": {"method": "r²SCAN", "program": "dft", "energy_above_hull_meV_per_atom": 0, "magnetic_order": "none"}, "notes_on_the_results": {"notes": ["The plasma frequency is 4.15 eV along b, 3.12 along c and 2.60 along a, with a root mean square of 3.35. On their own k-mesh, these sums have 0.61 states per eV and atom at the Fermi level.", "The resistivity times λ is 9.62 × 10⁻¹⁶ Ω m² along b, 17.1 along c and 24.5 along a, with a harmonic mean of 14.8."]}, "run_times": {"this_property": ["r²SCAN single point with band energies, 3 runs (12 atoms, 270 k-points): from 8 s (bands at 84 k-points) to 13 s (bands at 320 k-points) on 16 vCPUs (AMD EPYC), summing to 30 s.", "BoltzTraP2, band interpolation and Boltzmann transport, 2 runs (12 atoms, 10 bands): 4 s (212 irreducible k-points) and 6 s (84 irreducible k-points) on 4 vCPUs (Intel Xeon).", "Together these used 8.7 vCPU-minutes."]}}